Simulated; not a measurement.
{"material": "amorphous SiO₂/largely crystalline HfO₂ with an oxide layer of 75% In and 25% Ta", "family": "dipole layers between amorphous silica and largely crystalline hafnia", "design": {"dopant": "Ta", "codopant": "In", "share": 75}, "added_cations_1e14_per_cm2": {"In": 5.44, "Ta": 1.81}, "method": "Learned potentials made this structure. NEP89 quenched the two films, and PET-MAD relaxed them, and then, with every mass set to 25 u, melted the middle of the stack at 5000 K, held it at 3200 K for 4.5 ps, cooled it to 1400 K in 9 ps and then to 100 K, and relaxed it. r²SCAN at 500 eV (PAW, Γ point, dipole correction) then relaxed it for up to 12 steps, towards 0.12 eV/Å. Atoms tagged 0 stayed where the potentials put them, and those tagged 2 moved as one body. The undoped stacks' and crystalline oxides' values were calculated beforehand in the DFT code, with the same PAW files. A threshold shift is the vacuum step of a blank, which is the same stack with a layer of HfO₂, less this stack's.", "check_against_measurements": "This method missed its check: for six elements, differences between mean shifts were 0.32 V off, where 0.25 was allowed and predicting no change gives 0.44. That supports a large change's direction, and not its size. The other quantities are unchecked. No measured shift was compared for In.", "limits": "There is no silicon channel, gate metal or fixed charge, and the layer was put at the interface by hand. The potentials have no explicit long-range electrostatics. PET-MAD's energies favour large dipoles more than r²SCAN's do, so it probably exaggerates differences between layers. The slab's free faces can set its gap. The melt's height is fixed by an assumed volume for each oxide, which the added thickness mostly repeats.", "note": "This is one small glass. Its step scatters from glass to glass by 0.6 to 1.2 V, depending on the layer, so only the mean of many is a prediction. A state's shares are as the DFT code divides it among the atoms, and another division would give other shares.", "zero_of_the_shifts": "The blank only adds HfO₂ to HfO₂, which should shift nothing, yet its vacuum step lies 0.26 ± 0.05 V from that of the stack with no layer, for an unknown cause. So the zero of these shifts is unsure by about that much, and those from the blank were mostly more negative than the measured ones. This layer's mean shift is negative from the blank and positive from the stack with no layer, so the calculation doesn't show which way it moves a threshold.", "threshold_shift_of_all_cells_V": {"mean": -0.159, "standard_error": 0.066, "cells": 127, "mean_from_the_stack_with_no_layer": 0.106}, "r2SCAN": {"vacuum_step_hafnia_less_silica_eV": -2.309, "slab_gap_eV": 2.958, "highest_filled_state_shares": {"O": 0.95, "Si": 0.02, "Hf": 0.02, "In": 0.01, "Ta": 0.0}, "lowest_empty_state_shares": {"O": 0.52, "Si": 0.01, "Hf": 0.06, "In": 0.3, "Ta": 0.12}, "threshold_shift_V": 1.138, "largest_force_left_eV_per_angstrom": 0.193, "dopants": {"In": {"effective_coordination_number": 4.11, "oxygen_bond_angstrom": 2.083, "share_of_its_oxygens_on_Si": 0.21, "share_of_its_oxygens_on_Hf": 0.67}, "Ta": {"effective_coordination_number": 4.82, "oxygen_bond_angstrom": 1.945, "share_of_its_oxygens_on_Si": 0.0, "share_of_its_oxygens_on_Hf": 0.73}}, "Si_O_Si_bridges": 45, "oxygens_on_one_Si": 6, "O_O_bonds": 0}, "structure_from_the_learned_potentials": {"cell_angstrom": [10.5, 10.5, 29.0], "elements": "O O O O O Si Si O O O O O O O Si O O Si O O O Si Si Si Si O O Si O O O Si O Si O O O O O O O Si O O O Si O Si O O Si Si O O Si O Si O O Si Si O O O Si O Si O O Si O Si Hf Hf Hf Hf Hf O O O O Hf O O Hf O Hf Hf Hf O O O O Hf O Hf O O O O O O O O O O O O O O O Hf Hf O Hf O Hf O O O Hf O Hf O O O O Hf O Hf O Hf Hf Hf O O O O O O O O O Hf O O In In In O Ta In O O In O O O O O In O O Ta O O", "tags": "1110111100111110000111101000101100000110110110000100000100101100011000012121212121222121221112221112222122112112122122121111221111112122122122111111111111111111111111", "positions_angstrom": [[8.908, 1.454, 18.448], [2.735, 8.003, 10.596], [2.226, 4.516, 9.86], [6.349, 4.383, 5.631], [6.914, 9.002, 9.118], [3.328, 7.137, 11.867], [1.975, 4.446, 11.457], [4.83, 6.639, 11.403], [3.03, 7.819, 5.984], [0.044, 4.913, 8.362], [10.34, 0.405, 9.621], [8.42, 2.949, 11.962], [7.784, 10.188, 11.423], [6.989, 5.054, 11.31], [4.045, 0.368, 13.81], [4.617, 9.996, 6.152], [5.6, 1.878, 5.638], [1.66, 4.864, 8.418], [2.139, 3.711, 7.386], [2.348, 5.865, 12.072], [7.253, 7.699, 11.392], [6.997, 3.429, 11.275], [2.511, 9.055, 9.36], [7.954, 4.515, 5.896], [6.317, 6.433, 10.834], [3.749, 8.804, 8.332], [10.024, 2.492, 7.317], [2.183, 3.877, 5.765], [6.746, 2.904, 9.737], [4.959, 3.397, 7.711], [0.587, 9.642, 11.83], [9.917, 2.986, 11.281], [3.728, 3.622, 5.335], [8.817, 10.15, 6.032], [9.662, 0.844, 5.3], [1.021, 2.878, 5.17], [1.15, 9.013, 8.33], [5.706, 2.919, 12.118], [6.396, 6.482, 9.212], [2.187, 6.271, 7.823], [0.38, 4.217, 11.746], [4.246, 2.361, 11.615], [5.723, 0.973, 8.11], [9.34, 8.545, 9.803], [2.32, 0.022, 10.1], [6.803, 7.678, 8.182], [1.872, 5.429, 5.356], [10.202, 9.527, 8.814], [5.679, 7.827, 7.014], [4.074, 0.907, 12.273], [5.149, 3.364, 6.083], [10.038, 2.383, 5.689], [9.385, 9.998, 7.533], [8.171, 4.303, 7.511], [5.798, 0.552, 6.528], [4.276, 2.227, 9.996], [9.48, 3.697, 8.259], [8.848, 3.365, 5.149], [0.466, 1.762, 11.589], [4.233, 8.568, 6.818], [7.885, 8.937, 10.428], [9.448, 3.115, 9.742], [7.244, 10.468, 6.148], [8.555, 5.945, 5.379], [9.135, 7.288, 6.098], [2.995, 3.315, 12.019], [5.444, 2.377, 8.89], [8.223, 7.359, 7.457], [0.26, 7.228, 6.276], [1.817, 6.752, 6.312], [8.934, 8.699, 5.297], [0.881, 0.368, 10.847], [0.926, 1.365, 23.414], [5.125, 4.868, 19.742], [3.52, 3.116, 22.33], [0.012, 8.311, 19.664], [8.769, 6.615, 22.306], [3.736, 3.181, 20.17], [2.404, 4.864, 22.034], [3.418, 7.727, 13.357], [7.649, 4.866, 22.022], [2.616, 9.982, 18.348], [4.891, 3.12, 23.803], [7.333, 10.11, 23.84], [6.185, 1.364, 23.426], [9.117, 9.977, 20.11], [3.521, 6.617, 22.327], [7.802, 3.226, 18.495], [8.767, 10.115, 22.305], [2.078, 3.113, 23.851], [1.058, 2.992, 19.603], [9.022, 6.607, 20.154], [1.256, 5.072, 18.088], [6.186, 4.865, 23.423], [10.136, 3.115, 23.781], [0.93, 4.863, 23.416], [8.985, 2.924, 16.464], [3.457, 1.607, 18.155], [5.33, 9.848, 14.048], [4.931, 1.372, 21.844], [4.931, 8.366, 21.843], [7.334, 6.616, 23.837], [2.076, 6.616, 23.843], [3.852, 10.301, 20.114], [7.65, 8.365, 22.019], [10.178, 1.369, 21.825], [6.332, 10.47, 19.736], [9.046, 3.26, 20.178], [10.178, 8.369, 21.826], [4.146, 1.609, 14.818], [6.344, 3.155, 19.955], [6.187, 8.363, 23.421], [7.698, 6.657, 18.469], [7.334, 3.116, 23.839], [0.93, 8.366, 23.414], [3.768, 4.612, 18.059], [3.519, 10.118, 22.326], [4.89, 10.118, 23.798], [3.576, 6.842, 16.394], [2.075, 10.116, 23.847], [2.76, 8.389, 15.184], [6.47, 4.95, 18.049], [5.043, 1.536, 19.643], [6.691, 8.431, 18.262], [10.137, 6.616, 23.781], [4.89, 6.617, 23.803], [6.253, 1.926, 17.728], [5.384, 8.612, 19.808], [0.028, 1.138, 14.771], [2.64, 6.656, 18.455], [8.788, 8.859, 14.114], [10.411, 4.953, 19.76], [8.767, 3.116, 22.306], [10.446, 1.148, 19.778], [2.402, 1.368, 22.031], [10.178, 4.864, 21.828], [1.307, 2.959, 16.713], [2.405, 8.369, 22.033], [4.928, 4.87, 21.843], [1.087, 6.623, 20.012], [10.134, 10.121, 23.78], [7.649, 1.365, 22.028], [0.756, 8.531, 15.264], [9.281, 7.872, 15.841], [1.155, 10.043, 20.002], [9.308, 7.986, 17.966], [7.862, 10.106, 18.336], [0.336, 9.911, 13.752], [5.358, 2.578, 16.0], [9.064, 4.934, 18.194], [2.415, 3.232, 18.26], [5.51, 5.997, 16.205], [0.808, 0.691, 17.831], [3.255, 9.736, 16.526], [10.382, 4.531, 16.441], [10.062, 6.155, 15.414], [2.62, 10.118, 14.005], [5.564, 4.341, 15.136], [8.895, 10.232, 16.488], [6.232, 6.65, 19.94], [7.078, 9.434, 13.179], [3.663, 6.288, 20.16], [7.452, 6.904, 16.312], [10.018, 1.279, 16.509], [3.89, 8.309, 18.621], [1.435, 8.273, 18.111]]}, "structure_after_r2SCAN": {"cell_angstrom": [10.5, 10.5, 29.0], "elements": "O O O O O Si Si O O O O O O O Si O O Si O O O Si Si Si Si O O Si O O O Si O Si O O O O O O O Si O O O Si O Si O O Si Si O O Si O Si O O Si Si O O O Si O Si O O Si O Si Hf Hf Hf Hf Hf O O O O Hf O O Hf O Hf Hf Hf O O O O Hf O Hf O O O O O O O O O O O O O O O Hf Hf O Hf O Hf O O O Hf O Hf O O O O Hf O Hf O Hf Hf Hf O O O O O O O O O Hf O O In In In O Ta In O O In O O O O O In O O Ta O O", "tags": "1110111100111110000111101000101100000110110110000100000100101100011000012121212121222121221112221112222122112112122122121111221111112122122122111111111111111111111111", "positions_angstrom": [[9.164, 1.87, 18.509], [2.724, 7.994, 10.587], [2.225, 4.532, 9.864], [6.349, 4.383, 5.631], [6.921, 9.017, 9.096], [3.317, 7.164, 11.878], [1.977, 4.457, 11.458], [4.839, 6.679, 11.457], [3.03, 7.819, 5.984], [0.044, 4.913, 8.362], [10.333, 0.401, 9.628], [8.412, 2.993, 11.961], [7.788, 10.246, 11.37], [7.025, 5.114, 11.304], [4.166, 0.447, 13.743], [4.617, 9.996, 6.152], [5.6, 1.878, 5.638], [1.66, 4.864, 8.418], [2.139, 3.711, 7.386], [2.373, 5.864, 12.089], [7.248, 7.759, 11.401], [7.0, 3.489, 11.255], [2.509, 9.055, 9.356], [7.954, 4.515, 5.896], [6.316, 6.484, 10.853], [3.749, 8.804, 8.332], [10.024, 2.492, 7.317], [2.183, 3.877, 5.765], [6.752, 2.93, 9.729], [4.959, 3.397, 7.711], [0.578, 9.672, 11.882], [9.91, 3.004, 11.283], [3.728, 3.622, 5.335], [8.817, 10.15, 6.032], [9.662, 0.844, 5.3], [1.021, 2.878, 5.17], [1.15, 9.013, 8.33], [5.688, 3.037, 12.091], [6.37, 6.516, 9.233], [2.187, 6.271, 7.823], [0.384, 4.226, 11.753], [4.265, 2.411, 11.584], [5.723, 0.973, 8.11], [9.345, 8.547, 9.81], [2.309, 0.012, 10.119], [6.803, 7.678, 8.182], [1.872, 5.429, 5.356], [10.202, 9.527, 8.814], [5.679, 7.827, 7.014], [4.193, 0.927, 12.194], [5.149, 3.364, 6.083], [10.038, 2.383, 5.689], [9.385, 9.998, 7.533], [8.171, 4.303, 7.511], [5.798, 0.552, 6.528], [4.277, 2.273, 9.972], [9.48, 3.697, 8.259], [8.848, 3.365, 5.149], [0.434, 1.759, 11.603], [4.233, 8.568, 6.818], [7.887, 8.972, 10.404], [9.457, 3.113, 9.743], [7.244, 10.468, 6.148], [8.555, 5.945, 5.379], [9.135, 7.288, 6.098], [2.976, 3.301, 12.017], [5.456, 2.385, 8.88], [8.223, 7.359, 7.457], [0.26, 7.228, 6.276], [1.817, 6.752, 6.312], [8.934, 8.699, 5.297], [0.867, 0.365, 10.855], [1.024, 1.733, 23.427], [5.263, 5.229, 19.78], [3.618, 3.484, 22.342], [0.109, 8.647, 19.65], [8.867, 6.984, 22.319], [3.82, 3.498, 20.179], [2.502, 5.232, 22.047], [3.353, 7.8, 13.356], [7.747, 5.234, 22.034], [2.764, 10.291, 18.289], [4.989, 3.488, 23.816], [7.431, 10.478, 23.852], [6.283, 1.732, 23.438], [9.249, 10.338, 20.082], [3.619, 6.985, 22.339], [7.962, 3.579, 18.509], [8.865, 10.483, 22.318], [2.176, 3.481, 23.863], [1.175, 3.348, 19.621], [9.137, 6.961, 20.167], [1.41, 5.412, 18.108], [6.284, 5.233, 23.436], [10.234, 3.483, 23.794], [1.028, 5.231, 23.429], [9.169, 3.22, 16.457], [3.78, 2.088, 17.993], [5.339, 9.805, 13.994], [5.029, 1.74, 21.857], [5.029, 8.734, 21.855], [7.432, 6.984, 23.85], [2.174, 6.984, 23.856], [3.938, 10.692, 20.07], [7.748, 8.733, 22.031], [10.276, 1.737, 21.837], [6.453, 10.798, 19.92], [9.1, 3.719, 20.205], [10.276, 8.737, 21.839], [4.415, 1.717, 14.671], [6.439, 3.494, 19.938], [6.285, 8.731, 23.434], [7.828, 7.017, 18.457], [7.432, 3.485, 23.852], [1.028, 8.734, 23.427], [3.902, 5.034, 18.151], [3.617, 10.487, 22.338], [4.988, 10.487, 23.81], [3.684, 7.113, 16.424], [2.173, 10.484, 23.86], [2.855, 8.597, 15.167], [6.618, 5.275, 18.118], [5.191, 1.86, 19.689], [6.938, 8.844, 18.37], [10.235, 6.985, 23.793], [4.988, 6.985, 23.815], [6.535, 2.016, 17.815], [5.533, 8.938, 19.838], [0.231, 1.381, 14.813], [2.786, 7.019, 18.49], [8.842, 9.152, 14.162], [10.518, 5.315, 19.767], [8.865, 3.484, 22.319], [10.663, 1.438, 19.816], [2.5, 1.736, 22.044], [10.276, 5.232, 21.841], [1.507, 3.312, 16.732], [2.503, 8.737, 22.046], [5.026, 5.238, 21.856], [1.206, 6.98, 20.02], [10.232, 10.489, 23.792], [7.747, 1.733, 22.041], [0.857, 8.756, 15.307], [9.374, 8.117, 15.831], [1.302, 10.337, 20.03], [9.513, 8.178, 17.917], [7.88, 10.664, 18.347], [0.434, 10.147, 13.778], [5.234, 2.56, 16.236], [9.222, 5.263, 18.16], [2.553, 3.63, 18.303], [5.585, 6.148, 16.268], [1.044, 1.058, 17.865], [3.378, 10.016, 16.485], [10.541, 4.833, 16.41], [10.092, 6.4, 15.345], [2.7, 10.284, 13.969], [5.598, 4.354, 15.467], [9.077, 10.572, 16.582], [6.359, 7.002, 19.953], [7.126, 9.516, 13.139], [3.802, 6.687, 20.206], [7.486, 7.196, 16.355], [10.201, 1.593, 16.534], [4.074, 8.649, 18.602], [1.582, 8.629, 18.126]]}, "run_times": ["melt and quench of 2 cells with the learned potential PET-MAD, 64 runs (166 atoms): 2,047 to 6,101 s each on 4 vCPUs (AMD EPYC, Intel Xeon).", "r²SCAN relaxation, 128 runs (166 atoms): 127 to 1,337 s each on 16 vCPUs (AMD EPYC, Intel Xeon).", "HSE06 single point, 4 runs (166 atoms): 655 to 1,292 s each on 16 vCPUs (AMD EPYC, Intel Xeon)."]}